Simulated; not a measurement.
{"formula": "AgGaS2", "space_group": "I-42d", "property": "Raman spectrum", "method": {"name": "harmonic modes at Γ, from force constants, Born charges and Raman tensors by perturbation theory in r²SCAN, with Placzek's formula for a powder's areas at 532 nm and 300 K, off resonance", "program": "The DFT code, with our own scripts for the modes, their symmetries and their areas", "known_error": "In our tests on 40 insulators, half of 110 measured Raman lines were met within 1.4%, and nine in ten within 7%; the line of largest area was the one that is measured strongest in 8 of 10 crystals (whose spectra we took from memory), and no efficiency was set against a measured one."}, "notes": ["Strongest means of largest area. Widths aren't calculated, and a narrow line may stand taller.", "Stability away from Γ wasn't calculated.", "The remaining notes are on the crystal's structure and ground state.", "r²SCAN puts Cu's and Ag's filled d levels too high, so such a compound's gap is typically 0.6 to 1.1 eV too narrow, and can close."], "caution": "Some of these results are doubtful; see the notes after them.", "structure": {"cell": {"a": 5.756, "c": 10.392}, "sites": [["Ag", "4a", 0, 0, 0], ["Ga", "4b", 0, 0, 0.5], ["S", "8d", 0.2893, 0.25, 0.125]], "relaxed_in": "r²SCAN", "starting_structure": "a calculated one from the Materials Project"}, "values": {"lines_allowed_by_symmetry": 13, "strongest_line_cm-1": 289, "strongest_line_percent_of_area": 60, "strongest_line_efficiency_1e-9_per_cm_per_sr": 2400, "total_efficiency_1e-9_per_cm_per_sr": 4000, "lines": [{"frequency_cm-1": 35, "symmetry": "E", "area_percent_of_strongest": null, "kinetic_energy_and_motion": "Ag 82%"}, {"frequency_cm-1": 64, "symmetry": "B2", "area_percent_of_strongest": 14, "kinetic_energy_and_motion": "Ag 49%, Ga 39%"}, {"frequency_cm-1": 97, "symmetry": "E", "area_percent_of_strongest": 5, "kinetic_energy_and_motion": "Ga 43%, Ag 43%"}, {"frequency_cm-1": 157, "symmetry": "E", "area_percent_of_strongest": 8, "kinetic_energy_and_motion": "Ga 64%, S 19%, Ag 17%"}, {"frequency_cm-1": 205, "symmetry": "B2", "area_percent_of_strongest": 14, "kinetic_energy_and_motion": "S 80%"}, {"frequency_cm-1": 218, "symmetry": "E", "area_percent_of_strongest": 22, "kinetic_energy_and_motion": "S 85%"}, {"frequency_cm-1": 289, "symmetry": "A1", "area_percent_of_strongest": 100, "kinetic_energy_and_motion": "S 100%"}, {"frequency_cm-1": 314, "symmetry": "E", "area_percent_of_strongest": 1, "kinetic_energy_and_motion": "S 60%, Ga 40%; stretches Ga–S"}, {"frequency_cm-1": 356, "symmetry": "B2", "area_percent_of_strongest": "<1", "kinetic_energy_and_motion": "S 82%, Ga 18%; stretches Ga–S"}, {"frequency_cm-1": 359, "symmetry": "E", "area_percent_of_strongest": "<1", "kinetic_energy_and_motion": "S 83%, Ga 17%; stretches Ga–S"}], "other_lines_cm-1": [56, 189, 327], "optical_modes_by_where_symmetry_allows_them": {"Raman": "A1 + 3B1", "Raman and infrared": "3B2 + 6E", "neither Raman nor infrared": "2A2"}, "mean_electronic_permittivity": 6.25}, "measured": ["The measured highest zone-centre phonon that isn't an LO mode is 368 cm⁻¹, a transverse E mode (quoted by Yang et al., Materials, 2018).", "A measured frequency includes anharmonicity, which a harmonic one leaves out, and a mode that the measurement doesn't see can lie higher.", "Measured: electronic permittivity 5.7 (optical reflectivity).", "Measured: electronic permittivity 5.7 (chalcopyrite)."], "ground_state": {"method": "r²SCAN", "program": "dft", "energy_above_hull_meV_per_atom": 0, "magnetic_order": "none"}, "notes_on_the_results": {"notes": ["Of the 13 lines, 10 are described in full. What is described has about 98% of the area, and takes in every line above 50 cm⁻¹ that has 3% of the strongest one's area or more.", "Its lines under 50 cm⁻¹ aren't counted among the strongest, in the shares or in the efficiencies. They lie close to the laser's own line, and their areas go nearly as the inverse square of an unsure frequency. As calculated, and in percent of the strongest line above 50 cm⁻¹, the area is under 1 at 35 cm⁻¹.", "With a least direct gap of only 1.57 eV in r²SCAN, the Raman strengths are rough, and in our test a gap of 1.2 eV gave ZnO the wrong strongest line. They grow fast as a gap narrows, so any error in the gap shows in them, and a laser of 2.33 eV that is near the real gap, or above it, gives other strengths, by resonance.", "Polar modes are given at their transverse frequencies, with only the Raman area that is scattered near those. Their longitudinal and oblique waves scatter at other frequencies, up to 389 cm⁻¹, and are left out of the lines, the total and the shares.", "The remaining notes are on the crystal's structure and ground state.", "The crystal's relaxation began in space group Cc with 8 atoms in the primitive cell, and ended within 0.03 Å of the higher symmetry of space group I-42d."]}, "run_times": {"this_property": ["r²SCAN DFPT Γ-point phonons, permittivity and Born charges with their ground state (8 atoms, 100 k-points, 8×8×8 k-mesh for the field's response in a reduced basis): 4.9 min on 16 vCPUs (AMD EPYC).", "r²SCAN DFPT Raman tensors and χ⁽²⁾ with their ground state (8 atoms, 4×4×4 k-mesh, 6×6×6 k-mesh for the field's response in a reduced basis): 5.9 min on 16 vCPUs (AMD EPYC).", "Together these used 2.9 vCPU-hours."]}}